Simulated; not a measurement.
{"step": "N• + H₂ → N–H + H", "site": "a dangling bond on N, backed by two Si", "place": "3.1 Å into the amorphous Si₃N₄ from interface 1, GaN(1-100) under Si₃N₄", "stack": "Si₃N₄ on GaN(1-100)", "series": ["the step X• + H₂ → X–H + H (X is the site's own atom), at the dangling bonds in a stack of Si₃N₄ on GaN(1-100)"], "model": "The clean cell has 298 atoms and is 12.7 × 10.4 Å in the plane. It repeats 13 Å of GaN and 11 Å of amorphous Si₃N₄, with no vacuum. In the plane the GaN has r²SCAN's lattice constant (a = 3.184 Å). The film is one small, fully bonded network of about 2.8 g/cm³, which stands in for the glass. 10% of its atoms are H, which its band edges and permittivity leave out. Each face has seven Ga–N and seven N–Si bonds to the film. In r²SCAN the highest filled level, which lies mostly on N in the film, is 0.8 eV over the channel's valence edge. One H bridges Ga and Si. The cell is one of 48 networks that were annealed by switching bonds under a model of springs, with 18 H atoms on chosen sorts of site. The learned potential PET-MAD relaxed the lowest, and r²SCAN chose among eight for a low energy, a clean gap, a small field in the channel and a usual density. The cell was aged until 47 anneals and pushes with PET-MAD proposed nothing that r²SCAN put 0.01 eV lower. r²SCAN then relaxed its atoms and its period. A real interface has many local structures, and this is only one.", "method": "Plane-wave PAW DFT in our DFT code, with waves that fade out about a cutoff of 510 eV and end at 561, the one k-point (¼, ¼, ¼) and 0.01 eV of Gaussian smearing. A model of springs sketched routes for this step, with its possible partners and the sides from which they meet. PET-MAD and another learned potential followed those, and proposed 2 routes. The meta-GGA r²SCAN took a single point at each one's top, and relaxed the ends of each, with all atoms free in a fixed lattice. It ran a climbing-image nudged elastic band of five inner images on 1 of them. The screened hybrid HSE06 then relaxed that route's ends and band again. The values in the double range-separated hybrid HISS and the long-range corrected hybrid LC-ωPBE are single points on HSE06's structures. The values in r²SCAN+rVV10 and the GGA RPBE are single points on r²SCAN's structures. The periodic images of each stage's fitted dipole are removed by this study's own model of layered dielectrics. Every functional's start, top and end were solved with a search for lower electronic states. This is one step at one site of one model, and another mechanism can be lower. The energies have no vibrations, tunnelling or temperature.", "known_errors": "Against 10 measured activation energies of H₂'s reaction with dangling bonds and of the H's loss, with zero-point terms, HSE06 was 0.35 eV off on average (16% of their size). That missed our marks, but beat predicting no change between like cases. The others' mean misses were: HISS 0.36 eV (17%), r²SCAN 0.39 eV (18%). At the Si and Ge of a channel, its barriers counted from H₂ in the gas were on average 0.33 eV too low (21%), and its energies to free an H atom 0.48 eV too high (18%). Some of the measured barriers count from H₂ dissolved in the oxide, which could move that first error by 0.1 eV (6%) either way. Those are all in Si, SiGe, SiC or SiO₂, and no other material's, passivant's or step's energy was checked. In 162 cases drawn at random, a wider search from another seed found a top over 0.1 eV lower in r²SCAN for 11, by up to 1.05 eV (65% of its barrier). In 124 cases, VASP's r²SCAN barrier on the same structures differed by 0.01 eV on average (0.9%). A site alone was relaxed once from the clean stack's structure, with no search for lower forms. ", "conventions": "The reaction energy is the end's less the start's. Each is this route's own local minimum, with the reactants or the products side by side, and their lowest form can lie well under it. Atoms keep their numbers in the clean stack, but for added ones and the site's own H, which follow those, and z runs across the layers. Each near atom is given in one periodic image, so a bond may cross the cell's edge. An IAO charge is an atom's charge in our DFT code's intrinsic atomic orbitals.", "bonds_in_HSE06": {"broken": ["H299–H300"], "formed": ["N175–H299"]}, "barrier_eV": {"HSE06": 0.29, "HISS": 0.28, "LC-ωPBE": 0.28, "r²SCAN": 0.29, "r²SCAN+rVV10": 0.29, "RPBE": 0.28}, "reverse_barrier_eV": {"HSE06": 0.93, "HISS": 0.89, "LC-ωPBE": 0.95, "r²SCAN": 0.85, "r²SCAN+rVV10": 0.85, "RPBE": 0.83}, "reaction_energy_eV": {"HSE06": -0.63, "HISS": -0.6, "LC-ωPBE": -0.68, "r²SCAN": -0.55, "r²SCAN+rVV10": -0.56, "RPBE": -0.55}, "eV over the neutral dangling bond alone and H₂ in the gas": {"start": {"HSE06": 0.86, "HISS": 0.77, "LC-ωPBE": 0.78, "r²SCAN": 0.84, "r²SCAN+rVV10": 0.72, "RPBE": 1.28}, "top": {"HSE06": 1.15, "HISS": 1.06, "LC-ωPBE": 1.06, "r²SCAN": 1.13, "r²SCAN+rVV10": 1.02, "RPBE": 1.56}, "end": {"HSE06": 0.22, "HISS": 0.17, "LC-ωPBE": 0.1, "r²SCAN": 0.29, "r²SCAN+rVV10": 0.16, "RPBE": 0.72}}, "eV over the neutral passivated site alone and a free H atom": {"start": {"HSE06": 0.76, "HISS": 0.81, "LC-ωPBE": 0.91, "r²SCAN": 0.49, "r²SCAN+rVV10": 0.42, "RPBE": 0.72}, "top": {"HSE06": 1.06, "HISS": 1.1, "LC-ωPBE": 1.19, "r²SCAN": 0.78, "r²SCAN+rVV10": 0.71, "RPBE": 1.0}, "end": {"HSE06": 0.13, "HISS": 0.21, "LC-ωPBE": 0.23, "r²SCAN": -0.06, "r²SCAN+rVV10": -0.14, "RPBE": 0.16}}, "reaction_energy_between_the_separated_parts_eV": {"HSE06": 0.09, "HISS": -0.04, "LC-ωPBE": -0.13, "r²SCAN": 0.35, "r²SCAN+rVV10": 0.31, "RPBE": 0.56}, "agreement_of_the_functionals": {"spread_of_the_barrier": "0.01 eV, or 3% of HSE06's barrier", "all_give_the_reaction_energy_one_sign": true}, "paths": {"HSE06": {"distance_along_it_angstrom": [0.0, 0.86, 1.53, 2.29, 2.93, 3.83, 4.64], "uncorrected_energy_eV": [0.0, 0.13, 0.25, 0.29, -0.23, -0.54, -0.63], "lengths_angstrom": {"N175–H299": [2.78, 2.34, 2.13, 1.75, 1.04, 1.01, 1.01], "H299–H300": [0.75, 0.74, 0.74, 0.76, 1.39, 2.24, 2.91]}}, "r²SCAN": {"distance_along_it_angstrom": [0.0, 0.74, 1.49, 2.15, 2.79, 3.57, 4.46], "uncorrected_energy_eV": [0.0, 0.1, 0.24, 0.29, -0.16, -0.44, -0.55], "lengths_angstrom": {"N175–H299": [2.75, 2.37, 2.12, 1.76, 1.04, 1.01, 1.02], "H299–H300": [0.75, 0.74, 0.74, 0.76, 1.37, 2.14, 2.87]}}}, "hydrogen's_vibrations_in_r²SCAN": {"moving_atoms_with_all_others_held": ["H299", "H300"], "harmonic_modes_per_cm": {"start": [390, 462, 669, 776, 913, 4289], "top": [209, 473, 602, 726, 920, 3870], "end": [483, 592, 666, 757, 1126, 3323], "H₂ in the gas": [4437]}, "note": "The top's unstable mode needs atoms that are held here, so it isn't among these, and the top's zero-point term keeps a mode too many.", "zero_point_energy_to_add_eV": {"barrier": {"H": -0.043, "D": -0.031}, "top_over_H₂_in_the_gas": {"H": 0.15, "D": 0.1}, "reverse_barrier": {"H": -0.009, "D": -0.006}, "reaction_energy": {"H": -0.034, "D": -0.024}}}, "rates": {"about": "Estimates as (kT/h) exp(−barrier/kT), with any zero-point term above, and with no entropy or tunnelling. They are for atoms that already lie as at that end, so the supply of a reactant isn't in them. A barrier under 0.15 eV has none, nor has a path with no top between its ends, or an end that is held or that lies over a dip. The isotope ratio is from the harmonic partition functions of the modes above. An error of 0.1 eV is a factor of 18 at 125 °C, and of 6 at 400 °C.", "forward at 125 °C": {"log10_per_second": {"HSE06": 9.8, "HISS": 9.9, "LC-ωPBE": 9.9, "r²SCAN": 9.8, "r²SCAN+rVV10": 9.8, "RPBE": 9.9}, "spread_in_decades": 0.1, "rate_over_that_with_D_for_every_moving_H": 1.3}, "forward at 400 °C": {"log10_per_second": {"HSE06": 11.3, "HISS": 11.4, "LC-ωPBE": 11.4, "r²SCAN": 11.3, "r²SCAN+rVV10": 11.3, "RPBE": 11.4}, "spread_in_decades": 0.1, "rate_over_that_with_D_for_every_moving_H": 1.2}, "reverse at 125 °C": {"log10_per_second": {"HSE06": 1.3, "HISS": 1.8, "LC-ωPBE": 1.0, "r²SCAN": 2.3, "r²SCAN+rVV10": 2.3, "RPBE": 2.5}, "spread_in_decades": 1.5, "rate_over_that_with_D_for_every_moving_H": 0.9}, "reverse at 400 °C": {"log10_per_second": {"HSE06": 6.3, "HISS": 6.6, "LC-ωPBE": 6.1, "r²SCAN": 6.9, "r²SCAN+rVV10": 6.9, "RPBE": 7.0}, "spread_in_decades": 0.9, "rate_over_that_with_D_for_every_moving_H": 0.9}}, "electrons_in_HSE06": {"gap of GaN, eV": 3.21, "start": {"iao_charges": {"H299": 0.0, "H300": 0.03, "N175": -0.88}, "hirshfeld_spins": {"N175": 0.59, "N297": 0.21}, "localised orbitals over the valence edge of GaN": [{"eV": 2.99, "spin": "down", "filling": 0.0, "largest_shares": {"N175": 0.55, "N297": 0.19}}]}, "top": {"iao_charges": {"H299": 0.02, "H300": 0.02, "N175": -0.84}, "hirshfeld_spins": {"N175": 0.6}, "localised orbitals over the valence edge of GaN": [{"eV": 2.73, "spin": "down", "filling": 0.0, "largest_shares": {"N175": 0.53, "H300": 0.08}}]}, "end": {"iao_charges": {"H299": 0.3, "H300": 0.0, "N175": -1.06}, "hirshfeld_spins": {"H300": 0.41, "N296": 0.12, "Si194": 0.11, "N282": 0.07}, "localised orbitals over the valence edge of GaN": [{"eV": 1.01, "spin": "up", "filling": 1.0, "largest_shares": {"H300": 0.27, "N296": 0.17, "N282": 0.09, "N266": 0.08}}, {"eV": 3.72, "spin": "down", "filling": 0.0, "largest_shares": {"H300": 0.43, "N296": 0.08}}]}}, "ends_in_HSE06": {"start": [{"atom": "H299", "bonds_angstrom": {"H300": 0.749}}, {"atom": "H300", "bonds_angstrom": {"H299": 0.749}}, {"atom": "N175", "bonds_angstrom": {"Si165": 1.672, "Si238": 1.701}, "bond_angles_degrees": [119.0]}], "end": [{"atom": "H299", "bonds_angstrom": {"N175": 1.014}}, {"atom": "H300", "bonds_angstrom": {}}, {"atom": "N175", "bonds_angstrom": {"H299": 1.014, "Si165": 1.689, "Si238": 1.695}, "bond_angles_degrees": [110.9, 114.9, 117.5]}]}, "near_atoms_in_HSE06_angstrom": {"start": {"H300": [-1.41, -0.15, -0.75], "H299": [-0.8, -0.12, -0.32], "N266": [-0.88, 1.09, 1.47], "N175": [1.9, -0.74, -0.04], "N267": [0.74, 0.01, -2.37], "N241": [-0.04, -2.42, -0.99], "Si194": [-2.19, -0.1, 1.42], "Si238": [2.2, 0.11, -1.48], "Si199": [-0.15, -1.43, -2.37], "N297": [2.09, 1.06, 1.54], "N177": [0.41, -0.94, 2.73], "N291": [-1.77, -1.85, 1.39], "Si193": [-1.4, -2.82, -0.01], "Si165": [2.93, -0.51, 1.26], "N296": [-1.77, -0.84, -2.65], "N282": [-3.41, 0.55, 0.23], "N275": [2.94, 1.67, -1.09], "Si237": [1.13, -3.65, -0.67], "N249": [-2.73, -2.77, -1.0], "N268": [2.84, -1.91, 2.24], "N245": [3.3, -0.78, -2.42], "Si205": [-2.95, -2.01, -2.5], "H166": [4.32, -0.19, 0.97]}, "top, those over 0.1 Å from the start": {"H300": [0.0, 0.0, 0.0], "H299": [0.47, -0.59, 0.03], "N175": [2.16, -1.0, -0.21], "Si238": [2.27, 0.07, -1.54], "N296": [-1.77, -0.8, -2.57], "N245": [3.36, -0.78, -2.51]}, "end, those over 0.1 Å from the start": {"H300": [-1.63, -0.35, -0.6], "H299": [1.09, -1.16, -0.02], "N266": [-0.85, 1.04, 1.35], "N175": [2.07, -0.92, -0.15], "Si194": [-2.17, -0.14, 1.3], "N296": [-1.77, -0.8, -2.54]}}, "run_times": ["r²SCAN relaxation in our DFT code (298 atoms): 88 s on 16 vCPUs (AMD EPYC).", "r²SCAN single point with a search for lower states in our DFT code (298 atoms): 146 s on 16 vCPUs (AMD EPYC).", "sketches of the reaction's routes from a model of springs: 4 s on 2 vCPUs (Intel Xeon).", "searches for saddles and their ends with a learned potential, and not DFT (299 atoms): 24 s on one shared H100.", "r²SCAN single point in our DFT code, 2 runs (299 atoms): 99 to 181 s each on 16 vCPUs (AMD EPYC, Intel Xeon).", "r²SCAN relaxation of a reaction's end in our DFT code, 2 runs (299 atoms): 183 to 249 s each on 16 vCPUs (AMD EPYC, Intel Xeon 6975P-C).", "search of the reaction's routes with the learned potential PET-MAD (299 atoms): 1,251 s on 16 vCPUs (AMD EPYC).", "r²SCAN relaxation of a reaction's end in our DFT code, 3 runs (297 to 299 atoms): 17 to 27 s each on one H100.", "r²SCAN elastic band in our DFT code (299 atoms): 107 s on one H100.", "r²SCAN single point with a search for lower states in our DFT code, 4 runs (297 to 299 atoms): 15 s each on one H100.", "HSE06 relaxation in our DFT code (298 atoms): 22 s on one H200.", "HSE06 single point with a search for lower states in our DFT code (298 atoms): 43 s on one H200.", "HSE06 relaxation of a reaction's end in our DFT code, 3 runs (297 to 299 atoms): 28 to 37 s each on one H100.", "HSE06 elastic band in our DFT code (299 atoms): 363 s on one H100.", "HSE06 single point with a search for lower states in our DFT code, 4 runs (297 to 299 atoms): 46 to 53 s each on one H100.", "HISS single point with a search for lower states in our DFT code, 4 runs (297 to 299 atoms): 57 to 71 s each on one H100.", "HISS single point with a search for lower states in our DFT code (298 atoms): 59 s on one H200.", "RPBE single point with a search for lower states in our DFT code, 4 runs (297 to 299 atoms): 13 to 15 s each on one H100.", "RPBE single point with a search for lower states in our DFT code (298 atoms): 155 s on 16 vCPUs (AMD EPYC).", "r²SCAN+rVV10 single point with a search for lower states in our DFT code, 4 runs (297 to 299 atoms): 15 to 16 s each on one H100.", "r²SCAN+rVV10 single point with a search for lower states in our DFT code (298 atoms): 221 s on 16 vCPUs (AMD EPYC).", "LC-ωPBE single point with a search for lower states in our DFT code, 4 runs (297 to 299 atoms): 90 to 121 s each on one H100.", "LC-ωPBE single point with a search for lower states in our DFT code (298 atoms): 82 s on one H200.", "r²SCAN displacements of hydrogen in our DFT code, 3 runs (299 atoms): 1,141 to 1,403 s each on 16 vCPUs (Intel Xeon 6975P-C)."]}